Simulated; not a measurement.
{"step": "CH3CH2CH* → CH3CH2C* + H*", "face": "IrSi(011)", "about": "Part of a network of reactions for the thermal atomic layer deposition of IrSi on itself. The slab was cut from the crystal at rev-vdW-DF2's lattice (a = 5.556, b = 3.295, c = 6.265 Å), and is 7.4 Å thick, with its lowest 50% of atoms held and Si outermost. In rev-vdW-DF2 it had the lowest surface energy, by only 1 to 3%, of 38 endings of 9 low-index faces that aren't polar, each in its smallest cell, at chemical potentials midway between those of the film's equilibria with its two neighbouring solids. In rev-vdW-DF2's tests of this slab with Cl, CO and an adatom, a finer k-mesh than the energies' moved an energy of adsorption by up to 0.03 eV (1.6%), and more held layers by 0.07 eV (4.1%), where the percentages are of those energies' mean size.", "method": "Plane-wave PAW DFT in our DFT code. rev-vdW-DF2 made the structures and vibrations, from starts that learned potentials proposed, and r²SCAN+rVV10, optB88-vdW and RPBE are single points on those structures. optB88-vdW is close kin to rev-vdW-DF2, so their agreement shows little, and RPBE has no dispersion, so it binds large fragments too weakly. A star marks what is adsorbed. Each fragment is alone in its cell on a clean face, where a film that grows is crowded and rough. Energies are electronic, with no zero-point energy unless they say so. The slab is Ir48Si48, with its lowest 48 atoms held, in a cell of 1.57 nm² by 25 Å, with a dipole correction. Its k-mesh is 2×2 shifted for structures and 2×2 shifted for energies, which are extrapolated from a Gaussian smearing of 0.2 eV. Each energy had a search for lower electronic states. rev-vdW-DF2's also tested for a magnet, and the other methods have spin only where it found one. Wavenumbers are with the slab held still, so by the reduced mass the stretch of a bond to one of its atoms is too low, by up to about half where that atom is much the lighter. Reactants and products are each at their lowest found, and apart, from runs that aren't among those timed here. Atoms count as bonded within 1.22 times the sum of their covalent radii plus 0.1 Å, and hollows of different stacking aren't told apart.", "search": "The learned potential PET-MAD began 18 scans and 40 guesses with the bonds half made, and refined the lowest, which it also tried at 24 other places. Another learned potential climbed from 32 copies of the lowest tops. DFT tried 2 of the lowest paths, and a lower one may exist. Moves between sites and conformers are taken to be faster than the step. One calculator jumped between all these structures, which is the likely cause of any warning on its trajectory's energy.", "known_errors": ["Against 15 barriers of small molecules on Ru, Rh, Ir and NiAl, derived from measurements (three are those of functionals that match molecular beams, one of them RPBE), the mean absolute error was 0.41 eV (46% of the mean size) in rev-vdW-DF2, 0.50 (55%) in r²SCAN+rVV10, 0.35 (39%) in optB88-vdW and 0.16 (18%) in RPBE. On average rev-vdW-DF2 put the 7 from the gas 0.56 eV (77%) too low, the 5 splittings on the surface 0.29 eV (31%) too low and the 3 recombinations 0.28 eV (22%) too high. In rev-vdW-DF2, 29 differences between them of over 0.2 eV (0.87 on average) were 58% off, and 86% had the right sign. So rev-vdW-DF2 missed our pass mark (0.2 eV and 25%, with differences under 50% off and 85% right in sign). RPBE met it. Trends between faces are barely tested. No measured case had a halogen, a precursor or a large ligand, or was on Mo or a silicide.", "A random 162 steps were searched again on PET-MAD alone, about three times as hard and from another seed. In rev-vdW-DF2 its top was over 0.1 eV lower (about 14% of a typical barrier) in 24, and that much higher in 11. Only 10 of the lower ones were converged saddles that lead to the products, and those were at most 0.5 eV lower.", "As a test of the program alone, VASP made r²SCAN+rVV10 single points on the same structures for 1099 steps of smaller fragments without spin. Its barriers differed from our DFT code's by a mean 0.004 eV (0.6% of their mean size), and by at most 0.03."], "outcome": "The top is a saddle that was converged on DFT's forces, with a negative curvature along its mode. DFT relaxations from its two sides gave the structures before and after it. Those could stop at 0.05 eV/Å, so either may be a shelf and no true minimum.", "top_above_the_reactants_eV": {"rev-vdW-DF2": 1.12, "r²SCAN+rVV10": 1.19, "optB88-vdW": 1.2, "RPBE": 1.16, "range": "0.08 eV, 7% of their mean size (0.08 eV without RPBE)"}, "reaction_energy_eV": {"rev-vdW-DF2": 0.54, "r²SCAN+rVV10": 0.61, "optB88-vdW": 0.52, "RPBE": 0.46, "range": "0.15 eV, 28% of their mean size (0.09 eV without RPBE)", "signs": "agree"}, "rates": {"about": "By transition-state theory, at kT/h over the highest in free energy of the top and the two sides, with no tunnelling, diffusion or count of equivalent paths. Where two fragments meet, a constant is per site, and is to be multiplied by both coverages. The adsorbate's atoms vibrate harmonically on a rigid slab, with imaginary modes and those under 50 cm⁻¹ raised to that, which understates the entropy of what is loosely bound.", "°C": [200, 300, 400], "forward": {"rev-vdW-DF2_zero_point_change_to_the_top_eV": -0.14, "rev-vdW-DF2_prefactor_over_the_top_at_300_°C_per_s": "1.1e+13", "log10_rate_constant_per_s": {"rev-vdW-DF2": [2.6, 4.5, 5.8], "r²SCAN+rVV10": [1.8, 3.9, 5.3], "optB88-vdW": [1.7, 3.8, 5.2], "RPBE": [2.2, 4.1, 5.5], "range": [0.9, 0.7, 0.6], "range_without_RPBE": [0.9, 0.7, 0.6]}}, "backward": {"rev-vdW-DF2_zero_point_change_to_the_top_eV": -0.03, "rev-vdW-DF2_prefactor_over_the_top_at_300_°C_per_s": "3.8e+12", "log10_rate_constant_per_s": {"rev-vdW-DF2": [6.7, 7.8, 8.5], "r²SCAN+rVV10": [6.6, 7.7, 8.4], "optB88-vdW": [5.6, 6.9, 7.7], "RPBE": [5.4, 6.6, 7.5], "range": [1.3, 1.2, 1.0], "range_without_RPBE": [1.1, 0.9, 0.8]}}}, "in_rev-vdW-DF2": {"apart": {"CH3CH2CH*": "C to 1 Ir and 1 Si", "CH3CH2C*": "C to 2 Ir", "H*": "H to 1 Ir"}, "along_the_path": {"before": {"eV_against_the_top_on_the_structures_mesh": -0.57, "parting_C1–H2_Å": 1.11, "bonded": "C to 1 Ir and 1 Si"}, "top": {"eV_against_the_top_on_the_structures_mesh": 0.0, "parting_C1–H2_Å": 1.62, "bonded": "C to 2 Ir and 1 Si; H to 1 Ir"}, "after": {"eV_against_the_top_on_the_structures_mesh": -0.59, "parting_C1–H2_Å": 2.73, "bonded": "C to 2 Ir and 1 Si; H to 2 Ir"}}, "at_the_top": {"bonds_to_the_slab_Å": {"C1–Si(s)": [1.85], "C1–Ir(s)": [2.12, 2.27], "H2–Ir(s)": [1.66]}, "own_bonds_Å": {"C1–C3": 1.51, "C3–H4": 1.11, "C3–H5": 1.11, "C3–C6": 1.53, "C6–H7": 1.1, "C6–H8": 1.1, "C6–H9": 1.1}, "bader_charge_e": -0.8, "bader_charges_e": {"C1": -0.9, "H2": -0.01, "C3": 0.08, "H4": 0.01, "H5": 0.01, "C6": 0.03, "H7": -0.0, "H8": -0.0, "H9": 0.0}, "work_function_eV": {"clean": 4.95, "with_it": 4.69}, "d_band_centre_of_the_bonded_atoms_when_clean_eV": -2.11, "largest_move_of_a_slab_atom_Å": 0.38, "wavenumbers_cm-1": "761i 69 88 175 235 258 345 459 531 569 782 913 1029 1048 1102 1226 1270 1358 1412 1438 1447 1999 2884 2914 2939 3004 3017", "structure_Å": "C1 0.00 0.00 0.89; H2 -0.26 1.60 0.87; C3 -0.68 -0.06 2.23; H4 -1.71 0.34 2.15; H5 -0.79 -1.13 2.49; C6 0.09 0.67 3.34; H7 1.11 0.25 3.44; H8 0.19 1.74 3.11; H9 -0.42 0.57 4.30; Ir(s) -0.84 -0.90 -0.84; Ir(s) 0.66 1.66 -0.51; Si(s) 1.61 -0.67 0.28"}}, "run_times": ["a search for a fragment's poses with the learned potential PET-MAD (105 atoms): 436 s on 16 vCPUs (AMD EPYC).", "a search for a step's saddles with the learned potential PET-MAD (105 atoms): 1,968 s on 16 vCPUs (Intel Xeon).", "rev-vdW-DF2 search for a saddle and its ends in our DFT code, with the learned potential PET-MAD choosing the steps (105 atoms): 1,028 s on 16 vCPUs (Intel Xeon).", "rev-vdW-DF2 relaxation of a slab in our DFT code (96 atoms): 55 s on 16 vCPUs (AMD EPYC).", "rev-vdW-DF2 single point on a slab in our DFT code, with a search for lower electronic states, 3 runs (96 to 105 atoms): 29 to 266 s each on 16 vCPUs (AMD EPYC).", "r²SCAN+rVV10 single point on a slab in our DFT code, with a search for lower electronic states, 2 runs (96 to 105 atoms): 116 to 210 s each on 16 vCPUs (AMD EPYC, Intel Xeon).", "optB88-vdW single point on a slab in our DFT code, with a search for lower electronic states, 2 runs (96 to 105 atoms): 31 to 67 s each on 16 vCPUs (AMD EPYC).", "RPBE single point on a slab in our DFT code, with a search for lower electronic states, 2 runs (96 to 105 atoms): 21 to 40 s each on 16 vCPUs (AMD EPYC).", "searches for saddles and their ends with a learned potential, and not DFT (105 atoms): 8 s on one shared H100.", "rev-vdW-DF2 force constants of an adsorbate by finite differences in our DFT code, 2 runs (105 atoms): 432 to 599 s each on 16 vCPUs (AMD EPYC)."]}